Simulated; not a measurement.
{"formula": "PuZrF7", "space_group": "P2_1", "property": "refractive index and optical absorption", "method": {"name": "r²SCAN by independent particles, moved to HSE06's gap, without excitons, local fields, phonons or spin–orbit coupling", "program": "dft", "known_error": "We have no test on magnets, and in our tests on 54 other crystals with direct gaps over 1.2 eV, it missed the refractive index measured below the gap by 3% on average."}, "notes": ["Spin–orbit coupling, which is left out, splits a partly filled f shell, and may change the gap and this spectrum markedly.", "The onsets share the error of HSE06's gap. We have no test on such magnets, and in our tests on four magnetic dioxides of actinides HSE06 missed the measured gap by 0.3 eV on average.", "The remaining notes are on the crystal's structure and ground state.", "A partly filled 5f shell has several states in r²SCAN, and a calculation can end in one that is up to 0.1 eV per atom above the lowest, with another gap and another ranking of the magnetic orders.", "r²SCAN puts the filled 5f levels of plutonium too high and the empty ones too low, so the real gap may be much wider than r²SCAN's, as it was by 1.5 to 2 eV in our tests of three dioxides.", "With spin–orbit coupling a gap in r²SCAN is usually too narrow, so it needn't be nearer the real one than the gap without.", "r²SCAN can choose the wrong magnetic order, or give one to a crystal that really has none."], "caution": "Some of these results are doubtful; see the notes after them.", "structure": {"cell": {"a": 6.241, "b": 5.849, "c": 8.498, "beta": 101.99}, "sites": [["Pu", "2a", 0.1653, 0, 0.182], ["Zr", "2a", 0.303, 0.0103, 0.7183], ["F", "2a", 0.0654, 0.6827, 0.0218], ["F", "2a", 0.0516, 0.7938, 0.7105], ["F", "2a", 0.1053, 0.2835, 0.7181], ["F", "2a", 0.2517, 1.0043, 0.4785], ["F", "2a", 0.3564, 0.0174, 0.962], ["F", "2a", 0.4507, 0.7368, 0.2791], ["F", "2a", 0.4697, 0.2591, 0.2594]], "relaxed_in": "r²SCAN", "starting_structure": "a guess, made by putting other elements into another crystal's structure, and relaxing or resizing it with learned potentials"}, "values": {"refractive_index_at_long_wavelengths": 1.5, "electronic_permittivity": 2.24, "refractive_index_at_589_nm": 1.51, "refractive_index_at_589_nm_by_polarisation": {"at 27° from a": 1.5, "along b": 1.51, "at 39° from c": 1.51}, "birefringence_at_long_wavelengths": 0.01, "birefringence_at_589_nm": 0.011, "abbe_number": 56, "onset_of_direct_absorption_at_1_per_μm_eV": 3.79, "onset_above_band_gap_eV": 0.18, "onset_of_direct_absorption_at_10_per_μm_eV": 7.18, "direct_absorption_at_589_nm_per_μm": 0, "efficiency_of_an_ideal_solar_cell_0.5_μm_thick_by_direct_absorption_percent": 0.4}, "ground_state": {"method": "r²SCAN", "program": "dft", "energy_above_hull_meV_per_atom": 48, "magnetic_order": "ferromagnetic", "kind_of_order_is_decided_in_this_method": false}, "notes_on_the_results": {"notes": ["Every transition is moved up by 2.61 eV, which makes the least direct gap 3.62 eV, as in HSE06. That is also its band gap.", "The transition across r²SCAN's least direct gap, at Γ, is forbidden or nearly so: its Kane energy 2|p|²/m is under 0.01 eV. No transition at that point up to 3.0 eV higher has a mean Kane energy of 1 eV.", "Some polarisation reaches 1 per μm at 3.78 eV, and each has done so by 4.76 eV. But they don't all reach it at once until 5.24 eV.", "Up to 11 eV, the mean ε₂, smoothed by 0.1 eV, has peaks of 0.41 at 5.4 eV, 0.36 at 5.9 eV, 0.41 at 7.3 eV and 0.58 at 9.3 eV.", "The shift exceeds the gap that it corrects, so the strength of the absorption near the edge is uncertain. Where that absorption is strong, the index is uncertain too, even at long wavelengths. In a magnet one shift for all transitions is crude, and those within an ion's own shell, which colour many such crystals, are missing. With Pu, spin–orbit coupling could lower the edge by anything from almost nothing to about 1.2 eV, and no value from this spectrum is corrected for that. If p, d or f levels of Pu form a band edge, spin–orbit coupling mixes them, which can brighten a weak or forbidden transition, though not one that parity forbids, and can shrink the spread between polarisations. r²SCAN misplaces the f levels of Pu, so the transitions from or to them are unreliable.", "The remaining notes are on the crystal's structure and ground state.", "The ground state's moments on plutonium are the spins alone, without the orbital moments that spin–orbit coupling brings. The real moments on plutonium, and their order, may be quite different, or they may vanish.", "The magnetic order is undecided, since the lowest states are too close to rank with confidence."]}, "run_times": {"this_property": ["HSE06 single point with band energies, 2 runs (18 atoms, 24 k-points, bands at 5 k-points, spin-polarised): 11 min each on 16 vCPUs (Intel Xeon).", "PBEsol+U single point, 2 runs (18 atoms, 12 k-points, spin-polarised): 35 s to 2.9 min each on 4 vCPUs (Intel Xeon).", "PBEsol+U search for the lowest filling of the orbitals (18 atoms, 12 k-points, spin-polarised, light settings): 3.9 min on 4 vCPUs (Intel Xeon).", "r²SCAN single point with independent-particle optics, 2 runs (18 atoms, 144 k-points, spin-polarised): 10 min (1 k-point for the optics, 59 empty bands) and 19 min (96 empty bands, k·p interpolation between the k-points) on 16 vCPUs.", "Together these used 14 vCPU-hours."]}}